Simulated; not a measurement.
{"subject": "A step of wet etching: the Si–Si bond of SiH₃–SiH₃, attacked in water by H₂SO₅, as an oxidant, with 3 further water molecules", "context": "The cluster is a free molecule that stands for one site of silicon, with no lattice to hold it. The etchant is met in sulfuric acid with H₂O₂. Clusters and etchants are crossed systematically, so this needn't be a workable etch, and one step's rate isn't a film's etch rate.", "cluster_smiles": "[SiH3:1][SiH3:2]", "etchant_smiles": "[OH:3][O:4]S(O)(=O)=O", "numbered_atoms": "1 is the centre, 2 leaves it, and 3 or an atom like it attacks, and parts from 4. Protons on N, O, S and halogens are free to move, so the names are of the starting forms.", "total_charge": 0, "method": {"search": "A learned potential (OrbMol-v2), with a correction for the solvent that we fitted to DFT, searched at random for the complexes, intermediates and saddles, with protons passing directly or by way of the other molecules. It kept only paths on which the named etchant breaks the named bond, though a water may bind the centre too, and which leave the cluster's other bonds whole. So an attack by another of the molecules, on another bond or on a capping group may be faster. Most of that search ran on a quicker network that we taught to copy the potential, which then refined the lowest. A further search sought only a 1,2-shift, in which the oxidant's O binds one end of the bond, and the other end moves on to it as the oxidant splits. All structures are closed shells, so no path by way of radicals, or of the solid's own electrons and holes, was searched.", "structures_and_vibrations": "B3LYP-D4 in PySCF, in a C-PCM continuum of water with SMD's radii (but at least 2 Å for metals), then converged the lowest candidates, followed each saddle downhill to both its ends by relaxations in short steps, and gave the vibrations, by differences of its forces. Its basis is def2-SVP on H to F, and def2-TZVP on heavier atoms without the main groups' f functions, with diffuse functions on N, chalcogens and halogens. Every structure, vibration and energy here is from DFT or beyond. ", "energies": "Final energies are single points by PySCF, in the def2-TZVPD basis with density fitting, in SMD's continuum of water at 25 °C, with SMD18's radii for Br and I and at least 2 Å for each metal. Elements past Kr have def2's scalar-relativistic core potentials, and there is no other relativity, no spin–orbit coupling and no counterpoise correction. The second continuum is C-PCM, with 1.2 times the van der Waals radii (1.32 Å for H, and at least 2.4 Å for metals) and no surface tensions. The values in a vacuum are on the same structures. There most ions with two or more negative charges don't bind their last electrons, which only the basis holds in. CCSD(T) is a composite estimate of its basis limit in a vacuum, with ωB97M-V's solvation energy added: Hartree–Fock in quadruple zeta, MP2's correlation extrapolated from triple and quadruple zeta (both by PySCF), and Psi4's DLPNO-CCSD(T) less its local MP2 in triple zeta, with its normal cut-offs, but for a tight one on pairs and looser ones on triples. The bases are jun-cc-pV(n+d)Z for H, B to F and Al to Cl, cc-pwCVnZ for the d block, and aug-cc-pwCVnZ less its highest diffuse shell for the heavier p block, with core potentials from Cu on. The d block's outer cores and the heavier p block's d shells are correlated, and other cores are frozen. On 14 small reactions of ours, the local approximation was 0.014 eV (0.6% of their mean size) from canonical CCSD(T) on average, and at most 0.04 eV (3%), and bound every complex a little too weakly.", "charges_and_bond_orders": "Charges, Wiberg's bond orders (both in intrinsic atomic orbitals) and frontier levels are ωB97M-V's in SMD. Atoms are numbered by their lines in that point's own structure, and angles are in degrees.", "free_energies": "A free energy adds to each method's energy the zero-point and thermal terms of a rigid rotor and harmonic oscillator, with Grimme's free-rotor entropy for soft modes, at 1 mol/L. Each state is the lowest arrangement that was found for it, with no symmetry number or entropy of conformers, so values are for one bond. Changes of conformer and of hydrogen bonds, the moves of protons away from an intermediate's centre or within the reactants' and products' complexes, and a metal's uptake of water are all taken to be fast.", "barriers_and_rates": "The barrier is the largest rise in free energy along the path, from the separate reactants, their complex, or any intermediate that is reached before that rise's top. B3LYP-D4, with estimated thermal terms, judges which minima off the path are so reached. But where such a minimum seemed deep enough to raise the barrier, and its way in lay within about 30 kJ/mol of that top, ωB97M-V at 25 °C settles it for all methods. Every method's barrier is along the path that is lowest by ωB97M-V, which needn't be its own lowest. Rates are Eyring's, with no tunnelling or recrossing. The continuum is that of pure water at 25 °C at every temperature, which is a rough stand-in for a hot or concentrated bath, and its own entropy is counted in the energy. Bringing molecules together costs a gas's entropy here, so a barrier from the separate reactants probably grows too fast with temperature, by roughly 15 kJ/mol in 100 K, and these rates give no reliable activation energy."}, "known_errors": "These calculations missed their check against measurements, in every method. On 31 measured rates of molecules in water, ωB97M-V's barriers are 13 kJ/mol (17%) off on average, which is over a hundredfold in rate. It orders 49 of 53 clearly different pairs of molecules' rates rightly, but its differences are about as far off as the measured ones are large. Against 19 etch rates of Si, Ge and their compounds, each taken as one site's barrier, it's 27 kJ/mol (30%) off, and orders only 16 of 21 clear pairs rightly, so it doesn't predict selectivities. Its 22 activation energies are 30 kJ/mol (51%) too low on average. No molecule tested an oxidation, fluoride's attack on Si, or any bond of Si or Ge but Si–O, and nothing tested HfO₂, ZrO₂, a low-k film or any III–V compound but AlN. For Si–Si and Si–H bonds, ωB97M-V's barriers are 4 kJ/mol (5%) off on average against five etch rates of silicon, in baths with no oxidant. In our oxidations by peroxides, ωB97M-V is on average 14 kJ/mol (about 12% of the barrier) above CCSD(T) at 100 highest saddles whose O–O is over 1.7 Å, by up to 49, but on average level with it at 292 shorter ones. So a barrier with a long O–O is probably too high, and its choice between two mechanisms with unlike O–O lengths is unreliable. The products' complex is the lowest oxidised form that was found, which may lie further steps beyond the last saddle. In our own tests, three new searches in place of the one, with an earlier and less thorough way of following them up, moved 102 barriers by 4 kJ/mol (6%) on average, 13 of them by over 10, and by at most 26. Converging and vibrating the structures again in a triple-zeta basis on every atom moved 21 smaller cases' barriers by 1.2 kJ/mol (1.4%) on average, and by at most 4. The forces leave out the grid's response. Adding it, on a finer grid, moved 34 structures' free energies by 0.3 kJ/mol on average (0.4% of a typical barrier), and by at most 3.", "separate_reactants": {"about": "The zero of every level is the cluster alone at 1 mol/L, and the etchant together with its waters at 1 mol/L, each in the continuum. That leaves out the coming together of HSO₅⁻ and H₃O⁺ from a dilute bath, whose free energy is +20 kJ/mol by ωB97M-V at 1 mol/L, from three waters round each.", "cluster": {"centre": "Si1", "centre's_charge": 0.39, "centre's_neighbours": [{"atoms": "Si1–Si2", "group": "SiH₃, which leaves", "length_ang": 2.348, "bond_order": 1.01, "charge": 0.39}, {"atoms": "Si1–H3", "group": "H", "length_ang": 1.487, "bond_order": 0.96, "charge": -0.13, "angle_from_the_leaving_atom": 110}, {"atoms": "Si1–H4", "group": "H", "length_ang": 1.487, "bond_order": 0.96, "charge": -0.13, "angle_from_the_leaving_atom": 110}, {"atoms": "Si1–H5", "group": "H", "length_ang": 1.487, "bond_order": 0.96, "charge": -0.13, "angle_from_the_leaving_atom": 110}], "highest_filled_eV": -10.248, "lowest_empty_eV": 1.155}, "etchant_with_its_waters": {"molecules": "HSO₅⁻ + H₃O⁺ + 2 H₂O", "highest_filled_eV": -10.793}}, "mechanism": "oxidation in one step", "lowest_path_found": [{"point": "the reactants' complex", "molecules": "HSO₅⁻ + Si₂H₆ + H₃O⁺ + 2 H₂O", "free_energy_at_25_C_kJ_per_mol": {"ωB97M-V": 27.9, "PBE0-D3(BJ)": 27.8, "r²SCAN-D4": 28.2, "LC-ωPBE-D3(BJ)": 26.4, "CCSD(T)": 29.9, "ωB97M-V in C-PCM": 30.2}, "energy_without_thermal_terms_by_ωB97M-V_kJ_per_mol": -15.1, "centre": "Si1", "centre's_charge": 0.39, "centre's_neighbours": [{"atoms": "Si1–Si2", "group": "SiH₃, which leaves", "length_ang": 2.349, "bond_order": 1.01, "charge": 0.39}, {"atoms": "Si1–H12", "group": "H", "length_ang": 1.488, "bond_order": 0.96, "charge": -0.13, "angle_from_the_leaving_atom": 109}, {"atoms": "Si1–H13", "group": "H", "length_ang": 1.486, "bond_order": 0.96, "charge": -0.13, "angle_from_the_leaving_atom": 111}, {"atoms": "Si1–H14", "group": "H", "length_ang": 1.482, "bond_order": 0.96, "charge": -0.13, "angle_from_the_leaving_atom": 112}]}, {"point": "saddle 1", "what": "Between the two ends of its descents, Si1–O3 forms, Si2–O3 forms, Si1–Si2 breaks, O3–O4 breaks, H19 moves from O3 to O10 and H24 moves from O11 to O6.", "unstable_mode_per_cm": "566i", "that_mode_mostly_changes": ["O3–O4", "Si2–O3", "Si1–O3"], "free_energy_at_25_C_kJ_per_mol": {"ωB97M-V": 135.1, "PBE0-D3(BJ)": 118.1, "r²SCAN-D4": 90.2, "LC-ωPBE-D3(BJ)": 149.6, "CCSD(T)": 131.2, "ωB97M-V in C-PCM": 152.5}, "energy_without_thermal_terms_by_ωB97M-V_kJ_per_mol": 93.7, "centre": "Si1", "centre's_charge": 0.6, "centre's_neighbours": [{"atoms": "Si1–Si2", "group": "SiH₃, which leaves", "length_ang": 2.431, "bond_order": 0.78, "charge": 0.35}, {"atoms": "Si1–O3", "group": "O(O)", "length_ang": 1.879, "bond_order": 0.39, "charge": -0.51, "hydrogen_bonds_accepted": 1, "angle_from_the_leaving_atom": 75}, {"atoms": "Si1–H12", "group": "H", "length_ang": 1.488, "bond_order": 0.92, "charge": -0.17, "angle_from_the_leaving_atom": 122}, {"atoms": "Si1–H13", "group": "H", "length_ang": 1.54, "bond_order": 0.79, "charge": -0.24, "angle_from_the_leaving_atom": 85}, {"atoms": "Si1–H14", "group": "H", "length_ang": 1.49, "bond_order": 0.92, "charge": -0.17, "angle_from_the_leaving_atom": 123}], "other_changing_bonds": [{"atoms": "Si2–O3", "length_ang": 2.652, "bond_order": 0.15}, {"atoms": "O3–O4", "length_ang": 1.639, "bond_order": 0.75}, {"atoms": "O3–H19", "length_ang": 1.35, "bond_order": 0.3}, {"atoms": "O6–H24", "length_ang": 1.438, "bond_order": 0.23}, {"atoms": "O10–H19", "length_ang": 1.108, "bond_order": 0.53}, {"atoms": "O11–H24", "length_ang": 1.054, "bond_order": 0.59}]}, {"point": "the products' complex", "molecules": "HSO₄⁻ + Si₂H₆O + H₃O⁺ + 2 H₂O", "free_energy_at_25_C_kJ_per_mol": {"ωB97M-V": -481.9, "PBE0-D3(BJ)": -458.1, "r²SCAN-D4": -461.5, "LC-ωPBE-D3(BJ)": -477.1, "CCSD(T)": -486.7, "ωB97M-V in C-PCM": -481.4}, "energy_without_thermal_terms_by_ωB97M-V_kJ_per_mol": -532.9, "centre": "Si1", "centre's_charge": 1.01, "centre's_neighbours": [{"atoms": "Si1–Si2", "group": "SiH₃(O), which leaves", "length_ang": 3.084, "bond_order": 0, "charge": 1.01}, {"atoms": "Si1–O3", "group": "O(Si)", "length_ang": 1.671, "bond_order": 0.7, "charge": -1.0, "hydrogen_bonds_accepted": 1}, {"atoms": "Si1–H12", "group": "H", "length_ang": 1.482, "bond_order": 0.91, "charge": -0.17}, {"atoms": "Si1–H13", "group": "H", "length_ang": 1.477, "bond_order": 0.93, "charge": -0.15}, {"atoms": "Si1–H14", "group": "H", "length_ang": 1.48, "bond_order": 0.92, "charge": -0.17}]}], "barrier": {"at_25_C_kJ_per_mol": {"ωB97M-V": 135.1, "PBE0-D3(BJ)": 118.1, "r²SCAN-D4": 90.2, "LC-ωPBE-D3(BJ)": 149.6, "CCSD(T)": 131.2, "ωB97M-V in C-PCM": 152.5}, "range_over_the_methods_kJ_per_mol": 62.3, "that_range_as_percent_of_ωB97M-V's_barrier": 46, "by_ωB97M-V_it_runs": "from the separate reactants to saddle 1", "its_parts_by_ωB97M-V_kJ_per_mol": {"energy_in_a_vacuum": 196.4, "the_continuum": -102.7, "zero_point_energy": -5.4, "thermal_enthalpy": 0.5, "minus_T_times_entropy": 46.3}, "the_same_rise_by_the_structures'_B3LYP-D4_kJ_per_mol": 122.0}, "rates": [{"celsius": 25, "barrier_by_ωB97M-V_kJ_per_mol": 135.1, "log10_of_the_rate_per_second_with_1_mol_per_L_of_etchant_with_its_parts_together": {"ωB97M-V": -10.9, "PBE0-D3(BJ)": -7.9, "r²SCAN-D4": -3.0, "LC-ωPBE-D3(BJ)": -13.4, "CCSD(T)": -10.2, "ωB97M-V in C-PCM": -13.9}}, {"celsius": 80, "barrier_by_ωB97M-V_kJ_per_mol": 144.4, "log10_of_the_rate_per_second_with_1_mol_per_L_of_etchant_with_its_parts_together": {"ωB97M-V": -8.5, "PBE0-D3(BJ)": -6.0, "r²SCAN-D4": -1.8, "LC-ωPBE-D3(BJ)": -10.6, "CCSD(T)": -7.9, "ωB97M-V in C-PCM": -11.1}}, {"celsius": 130, "barrier_by_ωB97M-V_kJ_per_mol": 152.8, "log10_of_the_rate_per_second_with_1_mol_per_L_of_etchant_with_its_parts_together": {"ωB97M-V": -6.9, "PBE0-D3(BJ)": -4.7, "r²SCAN-D4": -1.1, "LC-ωPBE-D3(BJ)": -8.7, "CCSD(T)": -6.4, "ωB97M-V in C-PCM": -9.1}}], "rival_saddles": [{"between_the_same_states_as": "saddle 1", "point": "saddle 2", "what": "Between the two ends of its descents, Si1–O3 forms, Si2–O3 forms, Si1–Si2 breaks, O3–O4 breaks, H18 moves from O3 to O9 and H24 moves from O11 to O7.", "unstable_mode_per_cm": "586i", "that_mode_mostly_changes": ["O3–O4", "Si1–O3", "Si2–O3"], "free_energy_at_25_C_kJ_per_mol": {"ωB97M-V": 136.2, "PBE0-D3(BJ)": 114.8, "r²SCAN-D4": 82.9, "LC-ωPBE-D3(BJ)": 153.6, "CCSD(T)": 123.7, "ωB97M-V in C-PCM": 141.0}, "energy_without_thermal_terms_by_ωB97M-V_kJ_per_mol": 94.2, "centre": "Si1", "centre's_charge": 0.55, "centre's_neighbours": [{"atoms": "Si1–Si2", "group": "SiH₃, which leaves", "length_ang": 2.445, "bond_order": 0.77, "charge": 0.41}, {"atoms": "Si1–O3", "group": "OH(O)", "length_ang": 2.042, "bond_order": 0.3, "charge": -0.42, "hydrogen_bonds_accepted": 0, "angle_from_the_leaving_atom": 71}, {"atoms": "Si1–H12", "group": "H", "length_ang": 1.518, "bond_order": 0.83, "charge": -0.2, "angle_from_the_leaving_atom": 86}, {"atoms": "Si1–H13", "group": "H", "length_ang": 1.479, "bond_order": 0.94, "charge": -0.15, "angle_from_the_leaving_atom": 118}, {"atoms": "Si1–H14", "group": "H", "length_ang": 1.481, "bond_order": 0.94, "charge": -0.14, "angle_from_the_leaving_atom": 123}], "other_changing_bonds": [{"atoms": "Si2–O3", "length_ang": 2.626, "bond_order": 0.15}, {"atoms": "O3–O4", "length_ang": 1.687, "bond_order": 0.7}, {"atoms": "O3–H18", "length_ang": 1.031, "bond_order": 0.64}, {"atoms": "O7–H24", "length_ang": 1.553, "bond_order": 0.17}, {"atoms": "O9–H18", "length_ang": 1.548, "bond_order": 0.18}, {"atoms": "O11–H24", "length_ang": 1.024, "bond_order": 0.65}]}], "net_reaction": {"about": "That bond's reaction with the neutral reagent, between separate molecules in the continuum with no explicit water, each at 1 mol/L but for water, which is pure. The path's own products may differ from these, as by taking up water. Against eight measured equilibria, ωB97M-V's net reactions are 28 kJ/mol (109%) too favourable for the four in which HF replaces a borate's OH, and 6 (47%) off on average for the rest.", "smiles": "O=S(=O)(O)OO + [SiH3][SiH3] >> O=S(=O)(O)O + [SiH3]O[SiH3]", "free_energy_at_25_C_kJ_per_mol": {"ωB97M-V": -524.9, "PBE0-D3(BJ)": -497.6, "r²SCAN-D4": -503.8, "LC-ωPBE-D3(BJ)": -516.6, "CCSD(T)": -531.9, "ωB97M-V in C-PCM": -526.2}, "energy_without_thermal_terms_by_ωB97M-V_kJ_per_mol": -529.1}, "starts_in_the_search": 12805, "doubts": ["Some of these results are doubtful; see the notes after them."], "series": ["Si–SiH₃, with H or SiH₃ on the centre, in which what changes is the number of SiH₃ groups on the centre", "Si–SiH₃, with H or OH on the centre, in which what changes is the number of OH groups on the centre", "Si–SiH₃, with H or F on the centre, in which what changes is the number of F groups on the centre", "MH₃–M′H₃, in which what changes is the elements M and M′", "Si–SiH₃, with H or NH₂ on the centre, in which what changes is the number of NH₂ groups on the centre", "SiH₃–SiH₃ with each etchant"], "structures_ang": {"the separate cluster": ["Si 0.959 0.636 -0.232", "Si -0.959 -0.636 0.233", "H 0.786 1.385 -1.506", "H 1.211 1.614 0.860", "H 2.148 -0.247 -0.360", "H -1.225 -1.594 -0.873", "H -0.777 -1.407 1.492", "H -2.143 0.249 0.387"], "the reactants' complex": ["Si 2.937 0.309 -0.899", "Si 3.201 1.877 0.829", "O -2.560 -0.953 2.066", "O -2.171 0.261 1.398", "S -0.550 0.566 1.618", "O 0.143 -0.621 1.114", "O -0.440 1.730 0.756", "O -0.350 0.796 3.027", "O -1.181 1.007 -1.946", "O -0.763 -1.400 -1.235", "O -2.951 -2.390 -0.237", "H 4.001 0.522 -1.918", "H 3.068 -1.077 -0.379", "H 1.623 0.451 -1.570", "H 2.700 3.211 0.403", "H 4.646 2.009 1.161", "H 2.481 1.465 2.059", "H -2.718 -1.551 1.287", "H -3.785 -2.140 -0.671", "H -2.972 -3.360 -0.174", "H -0.542 1.310 -2.612", "H -0.296 -1.201 -0.366", "H -0.959 -0.461 -1.635", "H -0.917 1.456 -1.115", "H -1.646 -1.817 -0.960"], "saddle 1": ["Si 1.864 -1.674 1.202", "Si -0.320 -2.421 0.438", "O 1.009 -0.129 0.560", "O 1.800 1.294 0.747", "S 0.817 2.344 1.439", "O -0.274 2.595 0.466", "O 1.680 3.502 1.586", "O 0.319 1.769 2.673", "O -1.817 0.365 -2.321", "O 0.773 0.158 -1.869", "O -2.307 1.215 0.077", "H 2.054 -1.072 2.549", "H 2.074 -3.152 1.584", "H 3.038 -1.524 0.298", "H -0.950 -2.920 1.693", "H -0.045 -3.595 -0.438", "H -1.323 -1.571 -0.255", "H -2.210 -0.494 -2.555", "H 0.875 0.013 -0.776", "H -2.095 0.985 -3.017", "H -0.202 0.268 -2.098", "H 1.227 0.984 -2.116", "H -2.368 0.456 0.687", "H -1.437 1.762 0.310", "H -2.182 0.843 -0.863"], "the products' complex": ["Si -1.252 1.202 2.816", "Si 0.162 -1.413 1.995", "O -0.141 0.230 2.033", "O -0.939 1.504 -1.523", "S -1.950 0.427 -1.409", "O -1.140 -0.875 -0.978", "O -2.573 0.153 -2.694", "O -2.875 0.627 -0.311", "O 2.728 0.049 -1.118", "O 0.914 -1.405 -2.581", "O 1.096 1.566 0.028", "H -0.749 1.500 4.178", "H -1.369 2.448 2.031", "H -2.548 0.493 2.905", "H 1.096 -1.664 0.882", "H 0.788 -1.803 3.282", "H -1.109 -2.150 1.825", "H 0.781 1.097 0.847", "H -0.394 -1.079 -1.621", "H 2.162 -0.503 -1.713", "H 3.338 0.528 -1.700", "H 0.796 -1.106 -3.498", "H 1.084 -2.360 -2.645", "H 0.280 1.583 -0.592", "H 1.814 0.950 -0.439"], "saddle 2": ["Si -1.660 1.321 1.159", "Si 0.042 -0.031 2.279", "O -0.110 1.000 -0.131", "O 0.039 1.473 -1.744", "S 0.144 0.144 -2.617", "O 1.322 -0.593 -2.169", "O -1.100 -0.613 -2.393", "O 0.245 0.688 -3.958", "O 1.926 2.385 0.634", "O 1.159 -2.708 -0.403", "O -1.303 -2.504 -0.662", "H -2.451 1.218 2.451", "H -2.542 0.656 0.176", "H -1.527 2.785 0.985", "H -0.725 -1.291 2.468", "H 0.207 0.663 3.583", "H 1.378 -0.362 1.735", "H 0.715 1.545 0.163", "H -1.774 -2.212 0.140", "H 1.914 3.270 0.235", "H 2.764 1.989 0.341", "H 1.530 -2.499 0.469", "H 1.377 -1.939 -0.983", "H -1.295 -1.726 -1.328", "H -0.276 -2.660 -0.427"]}, "notes_on_the_results": {"doubts": ["By r²SCAN-D4, CCSD(T) and ωB97M-V in C-PCM, saddle 2 is lower than saddle 1, so their own lowest path would cross that one."]}, "run_times": ["search by a learned potential (OrbMol-v2) plus a model of solvation, 3 runs (25 atoms): 338 to 580 s each on 32 vCPUs (AMD EPYC, Intel Xeon).", "convergence of saddles, with the descents to their ends, by B3LYP-D4 in C-PCM water, in PySCF, 3 runs (25 atoms): 767 to 886 s each on 8 vCPUs (AMD EPYC, Intel Xeon).", "relaxation of the lowest candidates by B3LYP-D4 in C-PCM water, in PySCF, 4 runs (17 to 25 atoms): 199 to 1,300 s each on 8 vCPUs (AMD EPYC, Intel Xeon).", "vibrations by B3LYP-D4 in C-PCM water, in PySCF, 7 runs (17 to 25 atoms): 233 to 1,252 s each on 16 vCPUs (AMD EPYC, Intel Xeon).", "def2-TZVPD single points in PySCF, in four functionals in SMD water, and in ωB97M-V also in C-PCM and a vacuum, 11 runs (7 to 25 atoms): 46 to 1,189 s each on 4 vCPUs (AMD EPYC, Intel Xeon).", "search by a learned potential (OrbMol-v2) plus a model of solvation, 4 runs (7 to 9 atoms): 21 to 193 s each on 4 vCPUs (AMD EPYC, Intel Xeon).", "relaxation of the lowest candidates by B3LYP-D4 in C-PCM water, in PySCF, 4 runs (7 to 9 atoms): 16 to 113 s each on 4 vCPUs (AMD EPYC).", "vibrations by B3LYP-D4 in C-PCM water, in PySCF, 4 runs (7 to 9 atoms): 44 to 151 s each on 4 vCPUs (AMD EPYC).", "search by a learned potential (OrbMol-v2) plus a model of solvation, 3 runs (17 atoms): 197 to 750 s each on 16 vCPUs (AMD EPYC, Intel Xeon)."]}